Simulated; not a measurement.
{"formula": "CaSn0.75Ru0.25O3", "space_group": "Pnma", "property": "random alloy", "of": {"alloy": "CaSn1-xRuxO3", "x": 0.25}, "method": {"name": "r²SCAN on a special quasirandom cell of 80 atoms, at 0 K and without the entropy of mixing; the gap is HSE06's without spin–orbit coupling, from that cell's highest filled level to its lowest empty one", "program": "The DFT code, and icet 4.0 for the arrangement", "known_error": "In our one test on a magnet of a 4d or 5d metal HSE06's gap was about 2 eV wider than the measured one, and in 44 magnetic insulators of 3d metals it missed by 0.7 eV on average."}, "notes": ["The gap is that of one small arrangement, whose outermost levels may lie on a few atoms, so it can differ in a larger cell.", "In our tests two codes' mixing energies differed by up to 1.3 meV per atom, which here would be 0.03 eV in the interaction parameter.", "Without a U, r²SCAN's gap in a compound with moments on an open d shell can be several times too narrow, or missing.", "HSE06 can hold up the moments of an open d shell, and open a false gap in a compound that is really a metal, or make a real gap far too wide.", "r²SCAN can choose the wrong magnetic order for an end member, or give one to a crystal that really has none.", "Spin–orbit coupling is left out, though it is strong on Ru, and can change or remove the moments, and with them the order and any gap.", "The cell holds only 4 Ru atoms, so it is a rough stand-in for a random alloy.", "The distances are means over each shared site's 6 nearest atoms."], "structure": {"cell": {"a": 5.651, "b": 7.834, "c": 5.476}, "sites": [["Ca", "4c", 0.0542, 0.25, 0.4858], [{"Sn": 0.75, "Ru": 0.25}, "4a", 0, 0, 0], ["O", "4c", 0.4638, 0.25, 0.6014], ["O", "8d", 0.202, 0.553, 0.6979]], "relaxed_in": "r²SCAN", "starting_structure": "one between the relaxed CaSnO3 and CaRuO3, both begun in the structure of CaSnO3, which is a measured one from the Crystallography Open Database"}, "values": {"band_gap_eV": 1.59, "mixing_energy_meV_per_atom": 16.7, "interaction_parameter_eV_per_shared_site": 0.445, "formation_energy_eV_per_atom": -2.377, "net_spin_moment_μB_per_atom": 0.1, "mean_sizes_of_spin_moments_in_atomic_spheres_μB": {"Ru": 1.14}, "density_g_per_cm3": 5.54, "volume_Å3_per_atom": 12.12, "volume_above_vegards_law_percent": 0.2, "mean_nearest_neighbour_distances_Å": {"Sn–O": 2.06, "Ru–O": 2.01}}, "ground_state": {"method": "r²SCAN", "program": "dft", "energy_above_hull_meV_per_atom": 17}, "notes_on_the_results": {"notes": ["The cell's spins were started in the ferromagnetic order that was found for CaRuO3. No other start was tried, so a lower state may exist, and a real alloy's spins may be disordered. The mixing energy is taken from each end member's own lowest state, which for CaSnO3 has no moments.", "The structure is the supercell's average, in CaSnO3's symmetry, and the atoms lie up to 0.10 Å from its sites. A learned potential took the relaxation's first steps, and DFT finished it.", "The formation energy is relative to fcc Ca, grey Sn, hcp Ru and O₂ molecules."]}, "run_times": {"this_property": ["r²SCAN single point, 3 runs (20 atoms): from 10 s (36 k-points, spin-polarised) to 52 s (150 k-points) on 4 vCPUs, summing to 72 s.", "r²SCAN relaxation (20 atoms, 36 k-points, 5 steps): 17 s on 4 vCPUs (Intel Xeon).", "r²SCAN single point with band energies (20 atoms, 36 k-points, bands at 71 k-points): 7 s on 16 vCPUs (AMD EPYC).", "r²SCAN single point with band energies (20 atoms, 36 k-points, bands at 8 k-points): 17 s on 4 vCPUs (Intel Xeon).", "r²SCAN+SOC single point with band energies (20 atoms, 24 k-points, bands at 13 k-points): 12 s on 16 vCPUs (AMD EPYC).", "The learned potential PET-MAD, first guess at the structure, which DFT may not use (20 atoms): 12 s on 4 vCPUs (Intel Xeon).", "r²SCAN single point, 7 runs (20 atoms): from 9 s (36 k-points, spin-polarised) to 22 s (100 k-points, spin-polarised, light settings) on 4 vCPUs (AMD EPYC), summing to 2.1 min.", "r²SCAN single point, 19 runs (spin-polarised): from 11 s (20 atoms, 90 k-points, light settings) to 12 min (80 atoms, 120 k-points) on 16 vCPUs (AMD EPYC), summing to 19 min.", "r²SCAN relaxation, 6 runs (spin-polarised): from 24 s (20 atoms, 200 k-points, 6 steps) to 12 min (80 atoms, 60 k-points, 6 steps) on 16 vCPUs (AMD EPYC), summing to 16 min.", "r²SCAN single point with band energies, 4 runs (spin-polarised): from 22 s (20 atoms, 392 k-points, bands at 4 k-points) to 19 min (80 atoms, 120 k-points, bands at 122 k-points) on 16 vCPUs (AMD EPYC), summing to 33 min.", "The learned potential PET-OMat, relaxations of the shaken end members, with the choice of their supercell (80 atoms): 27 s on 4 vCPUs (Intel Xeon).", "icet and the learned potential PET-OMat, search for a special quasirandom structure, and its relaxation to start DFT from (80 atoms): 29 s on 4 vCPUs (Intel Xeon).", "HSE06 single point with band energies (80 atoms, 8 k-points, bands at 1 k-point, spin-polarised): 6.2 min on 32 vCPUs (AMD EPYC).", "Together these used 22 vCPU-hours.", "Of these, the runs added for a random alloy's supercell (methods run: r²SCAN, a learned potential, HSE06) used 22 vCPU-hours.", "A calculation may also rest on runs that weren't added for it.", "Its runs, timed or not, include those on its pure end members."]}}